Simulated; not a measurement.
{"formula": "BaAgAuGeSe4", "space_group": "C2", "property": "Raman spectrum", "method": {"name": "harmonic modes at Γ, from force constants by displacements in r²SCAN+rVV10, and Born charges and Raman tensors by perturbation theory in r²SCAN, with Placzek's formula for a powder's areas at 532 nm and 300 K, off resonance", "program": "The DFT code, with our own scripts for the modes, their symmetries and their areas", "known_error": "In our tests on 40 insulators, half of 110 measured Raman lines were met within 1.4%, and nine in ten within 7%."}, "notes": ["Strongest means of largest area. Widths aren't calculated, and a narrow line may stand taller.", "Only a few kinds of bond are examined in naming a mode's motion, so it may also stretch others.", "Stability away from Γ wasn't calculated.", "The values leave out spin–orbit coupling.", "The remaining notes are on the crystal's structure and ground state.", "r²SCAN+rVV10 puts Cu's and Ag's filled d levels too high, so such a compound's gap is typically 0.6 to 1.1 eV too narrow, and can close."], "caution": "Some of these results are doubtful; see the notes after them.", "structure": {"cell": {"a": 9.983, "b": 8.336, "c": 6.89, "beta": 131.18}, "sites": [["Ag", "2a", 0, 0, 0], ["Ba", "2b", 0, 0.6793, 0.5], ["Au", "2a", 0, 0.3456, 0], ["Ge", "2b", 0, 0.175, 0.5], ["Se", "4c", 0.1827, 0.3394, 0.8778], ["Se", "4c", 0.1869, 0.0111, 0.4899]], "relaxed_in": "r²SCAN+rVV10", "starting_structure": "a calculated one from the Open Quantum Materials Database"}, "values": {"lines_allowed_by_symmetry": 21, "strongest_line_cm-1": null, "strongest_line_percent_of_area": null, "strongest_line_efficiency_1e-9_per_cm_per_sr": null, "total_efficiency_1e-9_per_cm_per_sr": null, "lines": [{"frequency_cm-1": 31, "symmetry": "B", "area_percent_of_strongest": null, "kinetic_energy_and_motion": "Ba 35%, Se 32%, Au 22%"}, {"frequency_cm-1": 35, "symmetry": "B", "area_percent_of_strongest": null, "kinetic_energy_and_motion": "Ba 49%, Se 34%"}, {"frequency_cm-1": 42, "symmetry": "B", "area_percent_of_strongest": null, "kinetic_energy_and_motion": "Ag 67%, Au 25%"}, {"frequency_cm-1": 50, "symmetry": "A", "area_percent_of_strongest": null, "kinetic_energy_and_motion": "Au 31%, Ag 29%, Ba 22%"}, {"frequency_cm-1": 61, "symmetry": "B", "area_percent_of_strongest": null, "kinetic_energy_and_motion": "Au 44%, Se 26%, Ag 16%"}, {"frequency_cm-1": 77, "symmetry": "B", "area_percent_of_strongest": null, "kinetic_energy_and_motion": "Se 38%, Ge 20%, Ba 17%"}, {"frequency_cm-1": 87, "symmetry": "A", "area_percent_of_strongest": null, "kinetic_energy_and_motion": "Ag 56%, Au 32%"}, {"frequency_cm-1": 93, "symmetry": "A", "area_percent_of_strongest": null, "kinetic_energy_and_motion": "Ba 39%, Se 29%, Ge 17%"}, {"frequency_cm-1": 99, "symmetry": "B", "area_percent_of_strongest": null, "kinetic_energy_and_motion": "Se 72%, Ba 24%"}, {"frequency_cm-1": 113, "symmetry": "A", "area_percent_of_strongest": null, "kinetic_energy_and_motion": "Se 99%"}, {"frequency_cm-1": 116, "symmetry": "B", "area_percent_of_strongest": null, "kinetic_energy_and_motion": "Se 62%, Ba 32%"}, {"frequency_cm-1": 121, "symmetry": "B", "area_percent_of_strongest": null, "kinetic_energy_and_motion": "Se 57%, Ge 28%"}, {"frequency_cm-1": 135, "symmetry": "A", "area_percent_of_strongest": null, "kinetic_energy_and_motion": "Se 92%"}, {"frequency_cm-1": 146, "symmetry": "A", "area_percent_of_strongest": null, "kinetic_energy_and_motion": "Se 83%"}, {"frequency_cm-1": 184, "symmetry": "A", "area_percent_of_strongest": null, "kinetic_energy_and_motion": "Se 99%; stretches Au–Se"}, {"frequency_cm-1": 195, "symmetry": "B", "area_percent_of_strongest": null, "kinetic_energy_and_motion": "Ag 49%, Se 49%"}, {"frequency_cm-1": 200, "symmetry": "A", "area_percent_of_strongest": null, "kinetic_energy_and_motion": "Se 99%"}, {"frequency_cm-1": 216, "symmetry": "B", "area_percent_of_strongest": null, "kinetic_energy_and_motion": "Se 63%, Au 35%; stretches Au–Se"}, {"frequency_cm-1": 259, "symmetry": "B", "area_percent_of_strongest": null, "kinetic_energy_and_motion": "Ge 56%, Se 44%; stretches Ge–Se"}, {"frequency_cm-1": 273, "symmetry": "A", "area_percent_of_strongest": null, "kinetic_energy_and_motion": "Ge 59%, Se 41%; stretches Ge–Se"}, {"frequency_cm-1": 282, "symmetry": "B", "area_percent_of_strongest": null, "kinetic_energy_and_motion": "Ge 59%, Se 41%; stretches Ge–Se"}], "optical_modes_by_where_symmetry_allows_them": {"Raman and infrared": "9A + 12B"}, "mean_electronic_permittivity": 7.46}, "ground_state": {"method": "r²SCAN+rVV10", "program": "dft", "energy_above_hull_meV_per_atom": 9, "magnetic_order": "none"}, "notes_on_the_results": {"notes": ["In r²SCAN+rVV10 the least direct gap is only 0.37 eV, under our limit of 0.7 eV, below which a response of third order depends strongly on the gap, and may not be converged. So the lines' areas are unsettled, and nothing that rests on them counts as a value.", "Its lines under 50 cm⁻¹ aren't counted among the strongest, in the shares or in the efficiencies. They lie close to the laser's own line, and their areas go nearly as the inverse square of an unsure frequency. As calculated, and in percent of the strongest line above 50 cm⁻¹, those areas are 3 at 31, 8 at 35, 54 at 42 and 6 at 50 cm⁻¹.", "By the unsettled areas, the line of largest area above 50 cm⁻¹, at 200 cm⁻¹ and of symmetry A, has an efficiency of 12275 × 10⁻⁹ per cm and steradian, and 45% of the area of all the transverse lines above 50 cm⁻¹. Together, they have 27261 × 10⁻⁹ per cm and steradian.", "In the vibration at 200 cm⁻¹, with the largest move of an atom taken as 0.1 Å, the first-order changes of length include +0.08 to +0.10 Å for Ge–Se (2.35 to 2.39 Å long, and changing most at 2.39), −0.05 Å for Au–Se (2.46 Å long), −0.02 Å for Ag–Se (2.57 to 3.00 Å long) and −0.05 to +0.01 Å for Ba–Se (3.36 to 3.51 Å long, and changing most at 3.51).", "For the three strongest lines above 50 cm⁻¹ by the unsettled areas, the sites with at least 15% of the kinetic energy are: Se1 (58%) and Se2 (41%) in the A line at 200 cm⁻¹; Se1 (95%) in the A line at 184 cm⁻¹; Se2 (80%) in the A line at 135 cm⁻¹. An element's sites are numbered in the structure's order.", "With a least direct gap of only 0.37 eV in r²SCAN+rVV10, the Raman strengths are rough, and in our test a gap of 1.2 eV gave ZnO the wrong strongest line. They grow fast as a gap narrows, so any error in the gap shows in them, and a laser of 2.33 eV that is near the real gap, or above it, gives other strengths, by resonance.", "Polar modes are given at their transverse frequencies, with only the Raman area that is scattered within about 15 cm⁻¹ of those. Their longitudinal and oblique waves scatter at other frequencies, up to 292 cm⁻¹, and are left out of the lines, the total and the shares."]}, "run_times": {"this_property": ["r²SCAN+rVV10 finite-difference Γ-point phonons with their ground state (8 atoms, 180 k-points): 4.0 min on 16 vCPUs (Intel Xeon).", "r²SCAN DFPT permittivity and Born charges with their ground state (8 atoms, 180 k-points, further k-points of its own for the field's response): 2.4 min on 16 vCPUs (AMD EPYC).", "r²SCAN DFPT Raman tensors and χ⁽²⁾ with their ground state (8 atoms, 4×4×4 k-mesh, 294-point k-mesh for the density and further k-points of its own for the field's response): 33 min on 16 vCPUs (Intel Xeon).", "Together these used 11 vCPU-hours."]}}